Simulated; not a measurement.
{"formula": "Ti8Al3", "space_group": "C2/m", "property": "relaxed structure and formation energy", "method": {"name": "r²SCAN", "program": "dft", "known_error": "On alloys and other crystals with few anions or none in our tests, it missed measured formation enthalpies by 0.05 eV per atom and volumes by 1.5% on average. Its competing phases and elements may have used any of our builds. Put on one zero, their energies agreed within 0.13 meV per atom in nine of ten, but about one magnetic run in fifty ended in another state."}, "notes": ["A learned potential took the relaxation's first steps, and DFT finished it. No distortion of lower symmetry was looked for, except any that an order of spins or orbitals brings, so the crystal may be unstable against one.", "The hull is built from a list of measured and predicted phases of these elements, in the same method. Most of those were relaxed by a learned potential and then loosely by DFT, which in a few left the potential's cell as it was.", "In our tests the cohesive energies of 22 transition metals missed by 0.4 eV per atom on average, and a compound carries its elements' errors in proportion.", "The states at the Fermi level are averaged over about 0.1 eV.", "A label such as Ti1 counts that element's sites, in the structure's order.", "The formation energy is relative to ω-Ti (lower in r²SCAN than its usual form) and fcc Al.", "Our list of phases has no other structure of this formula, so none was compared."], "caution": "Some of these results are doubtful; see the notes after them.", "structure": {"cell": {"a": 9.422, "b": 3.902, "c": 10.308, "beta": 103.64}, "sites": [["Ti", "4i", 0.1871, 0, 0.2712], ["Ti", "4i", 0.272, 0, 0.9107], ["Ti", "4i", 0.3617, 0, 0.5466], ["Ti", "4i", 0.457, 0, 0.1834], ["Al", "2a", 0, 0, 0], ["Al", "4i", 0.0903, 0, 0.6348]], "relaxed_in": "r²SCAN", "before_relaxation": {"source": "a calculated one from the Alexandria database", "space_group": "C2/m", "cell": {"a": 9.35, "b": 3.926, "c": 10.26, "beta": 103.73}, "sites": [["Ti", "4i", 0.186, 0, 0.2707], ["Ti", "4i", 0.2718, 0, 0.9107], ["Ti", "4i", 0.3622, 0, 0.5463], ["Ti", "4i", 0.4571, 0, 0.1829], ["Al", "2a", 0, 0, 0], ["Al", "4i", 0.0908, 0, 0.6352]]}}, "values": {"formation_energy_eV_per_atom": -0.275, "energy_above_hull_meV_per_atom": 34, "cohesive_energy_eV_per_atom": 4.66, "band_gap_eV": 0.0, "states_at_fermi_level_per_eV_per_atom": 0.68, "unenhanced_sommerfeld_coefficient_mJ_per_K2_per_mol_of_atoms": 1.61, "density_g_per_cm3": 4.18, "volume_Å3_per_atom": 16.74, "magnetic_order": "antiferromagnetic", "kind_of_order_is_decided_in_this_method": true, "net_moment_μB_per_formula_unit": 0.0, "dimensions_of_bonding": 3, "is_polar": false, "nearest_neighbours_Å": {"Ti–Ti": 2.78, "Ti–Al": 2.81}, "neighbours": {"Ti1": "8 Ti at 2.79 to 2.93 Å and 4 Al (2 at 2.86, 1 at 2.93 and 1 at 2.99 Å) [cuboctahedron]", "Ti2": "8 Ti at 2.78 to 2.94 Å and 4 Al (2 at 2.89, 1 at 2.92 and 1 at 2.95 Å) [cuboctahedron]", "Ti3": "5 Al (2 at 2.81, 2 at 2.89 and 1 at 2.91 Å) and 7 Ti at 2.82 to 2.98 Å [cuboctahedron]", "Ti4": "4 Al at 2.81 Å and 8 Ti (1 at 2.89, 5 at 2.90 and 2 at 2.94 Å) [cuboctahedron]", "Al1": "12 Ti at 2.81 to 2.93 Å [cuboctahedron]", "Al2": "11 Ti at 2.81 to 2.99 Å and 1 Al at 2.90 Å [cuboctahedron]"}, "lowest_mixture_of_other_formulas": [{"formula": "Ti3Al", "space_group": "P6_3/mmc", "share_of_atoms": 0.909, "formation_energy_eV_per_atom": -0.296, "structure_is_from": "the Materials Project"}, {"formula": "TiAl", "space_group": "P4/mmm", "share_of_atoms": 0.091, "formation_energy_eV_per_atom": -0.444, "structure_is_from": "the Materials Project"}], "energy_above_that_mixture_meV_per_atom": 34}, "notes_on_the_results": {"notes": ["The relaxed crystal is itself among the listed phases, one from Alexandria.", "DFT often gives a metal weak moments that the real one lacks, so this one's may not be real.", "In its magnetic order, a distortion strains the crystal by up to 0.3% and shifts atoms by up to 0.01 Å, which is averaged out in the structure that is given."]}, "run_times": {"relaxation_and_ground_state": ["The learned potential PET-MAD, first guess at the structure, which DFT may not use (11 atoms): 11 s on 4 vCPUs (AMD EPYC).", "r²SCAN single point (11 atoms, 48 k-points, spin-polarised): 33 s on 4 vCPUs (AMD EPYC).", "r²SCAN single point, 3 runs (22 atoms, 90 k-points, spin-polarised, light settings): 71 to 95 s each on 16 vCPUs (AMD EPYC), summing to 4.0 min.", "r²SCAN relaxation, 2 runs (spin-polarised): 16 s (11 atoms, 200 k-points, 4 steps) and 38 s (22 atoms, 120 k-points, 5 steps) on 16 vCPUs (AMD EPYC).", "r²SCAN single point (11 atoms, 180 k-points, light settings): 14 s on 4 vCPUs (AMD EPYC).", "r²SCAN single point, 41 runs (spin-polarised): from 6 s (11 atoms, 180 k-points, light settings) to 61 s (22 atoms, 288 k-points) on 16 vCPUs (AMD EPYC), summing to 16 min.", "r²SCAN single point with band energies (22 atoms, 288 k-points, bands at 361 k-points, spin-polarised): 2.1 min on 16 vCPUs (AMD EPYC).", "Together these used 6.2 vCPU-hours."]}}